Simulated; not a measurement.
{"formula": "Ba4PtTi2O10", "space_group": "Cmce", "property": "point defect", "of": {"defect": "Tm on Pt's site"}, "method": {"name": "DD-RSH-CAM supercell at one k-point, with the atoms held where r²SCAN left them after a search in PBEsol, and corrected for its size, with the 4f electrons of Tm held in the core, as many as Tm³⁺ has", "program": "VASP 6.6.1, with our DFT code for the band gap and the permittivities, and pydefect 0.10.1 for the correction", "known_error": "This sort of defect wasn't checked systematically, but donors' levels deeper than 0.1 eV were 0.4 eV from measured ones on average, and anion vacancies' 0.2 eV; any level at which the 4f shell of Tm gains or loses an electron is missing, and so is any charge that needs one."}, "notes": ["Charges from +1 to −1 were calculated, in a supercell of 102 atoms whose images lie 11.0 Å apart. There, at one mean-value k-point, away from Γ, VASP relaxed nine defect structures with PBEsol, and then, with r²SCAN, the best at each charge that the defect held. A relaxation stops, often at its first step in the second functional, once it is predicted to gain under 4 meV more in the first or 8 meV in the second, and that gain is counted. One that runs out of steps may have up to 50 meV left. The size correction (after Kumagai and Oba) uses a static permittivity of 17 to 35 by axis.", "The 4f electrons of Tm are held in the core, so any band edge, level or trapping that they would bring is left out.", "This Tm has no valence electron left to give once the defect's charge is −1, so at +1 the further holes are on the host's atoms. Only the nearest neighbours are listed, so longer bonds may be left out.", "The remaining notes are on the crystal's structure and ground state.", "In our tests on compounds of Rh, Ir, Pd, Pt or Au with oxygen or a halogen, the gap in r²SCAN was typically 30 to 50% narrower than HSE06's, which may itself be too wide.", "With spin–orbit coupling a gap in r²SCAN is usually too narrow, so it needn't be nearer the real one than the gap without."], "caution": "Some of these results are doubtful; see the notes after them.", "values": {"host_band_gap_eV": 5.16, "stable_charges": null, "transition_levels": [{"charges": "+1/0", "above_valence_band_eV": null, "below_conduction_band_eV": null}, {"charges": "0/-1", "above_valence_band_eV": null, "below_conduction_band_eV": null}]}, "structure": {"cell": {"a": 5.786, "b": 13.403, "c": 13.134}, "sites": [["Ba", "8f", 0, 0.0306, 0.3593], ["Ba", "8f", 0, 0.2346, 0.1049], ["Pt", "4a", 0, 0, 0], ["Ti", "8f", 0, 0.1368, 0.8444], ["O", "8e", 0.25, 0.3767, 0.25], ["O", "8f", 0, 0.0352, 0.151], ["O", "8f", 0, 0.2302, 0.351], ["O", "16g", 0.2251, 0.1095, 0.9615]], "relaxed_in": "r²SCAN", "starting_structure": "a calculated one from the Materials Project"}, "ground_state": {"method": "r²SCAN", "program": "our DFT code", "energy_above_hull_meV_per_atom": 0, "magnetic_order": "none"}, "notes_on_the_results": {"notes": ["VASP then ran DD-RSH-CAM on three of the defect's structures and on the perfect cell, with the atoms held. Those are the states that were stable in r²SCAN or might become so, and the hybrid hasn't tested any other charge. The valence-band top is the perfect cell's highest level, moved by r²SCAN's step from its k-point to the true top, and the gap of 5.2 eV is DD-RSH-CAM's by our DFT code. These values leave out spin–orbit coupling, which narrows the ground state's gap by 0.11 eV. DD-RSH-CAM's share of exact exchange falls from 100% at short range to 22% at long range, which is the inverse of the crystal's electronic permittivity, and is half way between at 0.3 Å. Where a band edge is made of d levels whose shell isn't full, DD-RSH-CAM's gap can be far too wide: by 1 to 3 eV in the monoxides from MnO to NiO (Liu et al., 2020, J. Phys.: Condens. Matter 32, 015502). In our tests it is 0.7 eV too wide in TiO₂, whose shell is empty, and in LiCoO₂, whose cobalt has no moment, it is 6.5 eV where HSE06 gives 4.2.", "The study in r²SCAN has these doubts. A hole traps itself beside it by 0.23 eV, and in the perfect crystal by 0.55 eV, so the defect hardly binds it, and the energy and levels at a charge of 0 aren't counted. The hybrid ran only on its structures, so a level beside a charge of 0 isn't settled here either.", "As the Fermi level rises through the gap, the defect's charge seems to go from +1 to 0, then −1. (+1/0) isn't settled, and came out 1.11 eV above the valence-band top and 4.05 eV below the conduction-band bottom. (0/−1) isn't settled, and came out 1.41 eV above the valence-band top and 3.75 eV below the conduction-band bottom.", "Counting from the valence-band top, the study from r²SCAN's energies, in HSE06's gap of 3.7 eV, has (0/−1) at 0.23 eV. That puts (0/−1) 3.47 eV below HSE06's conduction-band bottom. That study's energy at a charge of 0 isn't plain r²SCAN's, whose self-interaction tends to spread a carrier. The trapped hole's energy is taken from its orbital, as calculated in the same structure without that carrier. Not all of that study's levels are settled.", "At a charge of −1, it has 6 O at 2.18 Å, where Pt had 6 O at 2.03 Å. At a charge of 0, with one unpaired electron and 78% of the atoms' spin on one O, it has 6 O at 2.09 to 2.32 Å, where Pt had 6 O at 2.03 Å. At a charge of +1, it has 6 O at 2.08 to 2.27 Å, where Pt had 6 O at 2.03 Å, and 2 O atoms have moved 0.8 Å off their sites, and two O have formed a bond of 1.53 Å.", "At a charge of 0, DD-RSH-CAM leaves a force of 0.8 eV/Å, net of any in the perfect cell, on an atom, so that state might gain up to some tenths of an eV by relaxing.", "No starting structure put a second hole into the first one's distortion, so a state with two may lie lower than any here, which would deepen its level or add one.", "The remaining notes are on the crystal's structure and ground state.", "The ground state's band edges weren't searched for again with spin–orbit coupling, so its gap with that may be too wide."]}, "run_times": {"this_property": ["Our DFT code, r²SCAN DFPT permittivity and Born charges with their ground state (34 atoms, 30 k-points, further k-points of its own for the field's response): 55 s on 16 vCPUs (AMD EPYC).", "Our DFT code, RPA@r²SCAN dielectric matrix at one q-point with its ground state (34 atoms, 3 k-points, 2,124 empty bands, 100 eV screening cutoff): 1.7 min on 16 vCPUs (Intel Xeon).", "Our DFT code, DD-RSH-CAM single point (34 atoms, 24 k-points): 2.8 min on 32 vCPUs (AMD EPYC).", "Our DFT code, DD-RSH-CAM's screened stand-in single point with band energies (34 atoms, 24 k-points, bands at 1 k-point): 3.2 min on 32 vCPUs (AMD EPYC).", "Our DFT code, HSE06 single point with band energies (34 atoms, 24 k-points, bands at 1 k-point): 3.3 min on 32 vCPUs (AMD EPYC).", "Our DFT code, r²SCAN single point with band energies (34 atoms, 75 k-points, bands at 4 k-points): 15 s on 16 vCPUs (AMD EPYC).", "Our DFT code, r²SCAN DFPT Γ-point phonons, permittivity and Born charges with their ground state (34 atoms, 30 k-points, further k-points of its own for the field's response): 3.3 min on 16 vCPUs (AMD EPYC).", "pydefect, finite-size charge corrections, 16 runs: 2 to 5 s each on 4 vCPUs (AMD EPYC), summing to 54 s.", "Its runs, timed or not, include those on the perfect crystal, and the semilocal search for the defect's structures."]}}